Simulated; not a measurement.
{"formula": "CaSi2O5", "space_group": "C2/c", "property": "the elastic constants, and the bulk, shear and Young's moduli", "method": {"name": "small strains, starting from the crystal as relaxed in vdW-DF-cx", "program": "VASP 6.6.1", "run_in": "vdW-DF-cx", "as_run": ["VASP strained the relaxed crystal, in vdW-DF-cx."], "by_quantity": ["bulk modulus: vdW-DF-cx, Hill's mean"], "in_general": "The cell is strained slightly along each independent direction, its atoms are relaxed, and the elastic constants are read from the stresses, in the ground state's own method and magnetic order. The moduli are Hill's means for a dense polycrystal at 0 K. They say how a perfect crystal gives at first, and nothing of when it yields or breaks. Our DFT code, VASP or ABINIT gives the forces and stresses, and our own scripts fit the constants to them. Outside our DFT code they also relax the atoms, and they correct VASP's stress for its cutoff."}, "notes": ["VASP strained the relaxed crystal, in vdW-DF-cx."], "caution": "Some of these results are doubtful; see the notes after them.", "structure": {"cell": {"a": 6.349, "b": 8.419, "c": 6.573, "beta": 113.16}, "sites": [["Ca", "4e", 0, 0.3294, 0.25], ["Si", "4a", 0, 0, 0], ["Si", "4e", 0, 0.6859, 0.25], ["O", "4e", 0, 0.0612, 0.25], ["O", "8f", 0.0985, 0.2002, 0.604], ["O", "8f", 0.1968, 0.4335, 0.9166]], "relaxed_in": "vdW-DF-cx", "starting_structure": "a guess that was made from an entry of the Crystallography Open Database, and that a learned potential may have relaxed"}, "values": {"bulk_modulus_in_GPa": 170, "shear_modulus_in_GPa": 60, "Young's_modulus_in_GPa": 160}, "notes_on_the_results": {"notes": ["Elastic constants in GPa (atoms relaxed under strains of about 1%, x along a and y in the plane of a and b): C₁₁ = 262, C₁₂ = 86.4, C₁₃ = 90.1, C₂₂ = 390, C₂₃ = 110, C₃₃ = 357, C₄₄ = 21.1, C₅₅ = 110, C₆₆ = 88.7, C₁₅ = 51.4, C₂₅ = 10.8, C₃₅ = −7.5, C₄₆ = 34.2.", "A polycrystal, by Hill's mean: bulk modulus 170 GPa, shear modulus 59.5 GPa, Young's modulus 160 GPa, Poisson's ratio 0.34. The crystal is so anisotropic that the mean is only a rough guide, since Reuss's and Voigt's bounds put the shear modulus between 27.0 and 92.1 GPa."]}, "run_times": {"this_calculation": ["The learned potential PET-OMat, finite-difference Hessian to precondition DFT's relaxation, 9 runs (16 atoms): 10 to 16 s each on 4 vCPUs, summing to 1.9 min.", "VASP, vdW-DF-cx relaxation in a fixed cell for the elastic constants, 9 runs (16 atoms, 120 k-points): from 70 s (2 steps) to 4.4 min (3 steps) on 32 vCPUs, summing to 25 min.", "Together these used 13 vCPU-hours."]}}